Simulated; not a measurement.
{"material": "amorphous Ge₆Se₇₄Te₂₀", "nominal_atomic_percent": {"Ge": 6.0, "Se": 74.0, "Te": 20.0}, "how_its_cells_were_made": "A learned potential (a NEP) cooled 6 melts of about 100 atoms (starting temperature 1200 K) at 0.7 K/ps, under 0.3 GPa, and another, PET-MAD, annealed them. VASP, in r²SCAN+rVV10 without spin, then relaxed each glass's atoms and volume at 0 K. The melts were cooled under a load, which was chosen to bring six trial glasses near their measured densities. So fast a quench leaves more disorder than a real glass has, and the composition may really crystallise or unmix.", "cell": "Number 4 of 6. One cell's values scatter about the glass's.", "atoms_in_the_cell": {"Ge": 6, "Se": 74, "Te": 20}, "structure": {"method": "A learned potential's quench, last relaxed in r²SCAN+rVV10 by our DFT code.", "cubic_cell_side_angstrom": 14.814, "positions_angstrom": {"Ge": [[2.09, 0.3, 1.95], [7.05, 9.69, 7.29], [3.9, 9.6, 8.24], [1.49, 1.25, 13.47], [2.61, 8.67, 11.63], [9.37, 3.7, 13.66]], "Se": [[2.37, 13.83, 13.6], [2.73, 4.64, 14.79], [12.7, 3.57, 7.08], [14.27, 9.04, 3.98], [4.16, 8.15, 6.31], [9.1, 14.52, 2.76], [10.51, 1.52, 5.25], [14.38, 9.31, 1.61], [3.73, 0.65, 11.05], [13.13, 10.43, 7.97], [5.47, 6.6, 2.46], [7.12, 4.45, 13.19], [14.0, 8.4, 7.18], [3.36, 2.45, 12.61], [8.35, 2.18, 5.95], [2.9, 13.71, 5.25], [13.2, 2.23, 3.43], [0.8, 1.95, 0.83], [11.87, 6.84, 10.51], [2.27, 3.32, 6.48], [3.34, 1.53, 8.93], [13.33, 14.43, 14.44], [10.57, 2.68, 11.88], [10.58, 9.85, 1.99], [0.4, 5.96, 11.2], [2.19, 5.7, 4.22], [5.54, 9.67, 13.51], [9.46, 11.5, 9.13], [9.58, 14.32, 13.77], [7.19, 0.25, 6.6], [11.93, 1.37, 7.13], [14.28, 11.96, 11.54], [12.53, 13.09, 12.66], [3.65, 11.89, 7.72], [0.44, 5.36, 14.43], [14.13, 3.51, 5.13], [4.4, 0.98, 1.6], [5.17, 3.05, 4.89], [1.62, 13.05, 0.88], [5.99, 13.53, 9.47], [6.52, 8.81, 2.05], [6.2, 11.43, 5.87], [9.4, 9.73, 7.54], [7.41, 5.26, 2.01], [5.96, 9.67, 9.41], [10.4, 11.45, 0.29], [14.13, 5.51, 1.7], [9.57, 7.32, 4.59], [3.94, 6.74, 11.69], [14.63, 0.18, 10.34], [2.65, 7.64, 2.89], [12.39, 13.63, 1.62], [1.91, 8.93, 9.36], [9.25, 2.63, 0.94], [1.21, 4.14, 10.03], [6.5, 7.62, 6.28], [9.3, 9.24, 12.3], [14.37, 1.72, 12.1], [10.6, 5.71, 14.06], [8.48, 10.71, 13.97], [9.62, 6.49, 10.26], [13.88, 12.22, 2.87], [13.88, 9.64, 11.66], [12.28, 6.76, 7.06], [4.99, 10.2, 1.02], [9.2, 4.87, 8.48], [1.52, 0.55, 4.26], [5.77, 13.57, 13.31], [3.85, 10.65, 12.27], [10.63, 10.56, 10.92], [0.65, 8.64, 13.06], [6.87, 0.85, 8.9], [12.08, 11.55, 6.15], [11.8, 6.56, 4.78]], "Te": [[1.91, 9.49, 4.54], [9.17, 0.53, 11.48], [7.42, 0.44, 14.73], [3.65, 3.98, 3.0], [9.76, 13.14, 4.87], [4.17, 6.69, 14.25], [7.21, 12.97, 1.95], [5.37, 0.62, 3.95], [8.27, 5.12, 4.37], [6.35, 3.39, 11.03], [1.73, 5.31, 7.84], [1.2, 12.17, 6.63], [13.63, 13.38, 5.12], [12.15, 3.85, 1.6], [12.73, 5.37, 12.5], [0.79, 1.37, 8.29], [8.11, 11.05, 4.12], [6.75, 5.16, 8.97], [7.25, 12.63, 11.5], [12.22, 8.08, 1.17]]}}, "density": {"method": "The volume that VASP's r²SCAN+rVV10 gave after the learned potential's quench.", "known_error": "It was about 4% under the measured density in 32 chalcogenide glasses and films.", "g_per_cm3": 4.51}, "thermal_conductivity": {"method": "Calculated by the harmonic theory of Allen and Feldman, in r²SCAN+rVV10 without spin, by our plane-wave PAW DFT code. That relaxed the cell's atoms again at its volume, to 0.003 eV/Å, and found its force constants by perturbation theory, at 300 eV and Γ. They were interpolated to 4×4×4 wavevectors. The long-ranged forces of the Born charges are left out in this cell, where the filled and empty levels at that k-point, which may be a defect's, lie within 0.5 eV, and the levels there are smeared by 0.05 eV. A mode's diffusivity sums its couplings to the others by the heat flux, and we gave that sum's delta function a Gaussian's standard deviation of 0.32 meV, which is four spacings of the lower half of the modes. The modes have Bose–Einstein statistics, and the structure is frozen at every temperature. Anharmonicity, the long free paths of sound waves, any electrons' heat and a film's interfaces are left out.", "known_error": "It usually reads low, and it failed its check on changes. For about 35 chalcogenide glasses and films at room temperature, it gave a median of about 0.75 of the measured value, and 0.6 to 1.15 for eight in ten. Most bulk selenides read about 0.7, as did Ge₂Sb₂Te₅, the best-measured film, while one laboratory's films and two Te-rich glasses mostly read high. It followed the changes among bulk Ge–Ga–Se glasses, but among like tellurides it did worse than assuming none. Other temperatures are unchecked, and many such glasses soften or crystallise below 600 K.", "cautions": ["Some of these results are doubtful; see the notes after them."], "at_300_k_w_per_m_k": 0.136, "along_x_y_and_z_at_300_k_w_per_m_k": [0.138, 0.132, 0.14], "by_temperature_w_per_m_k": {"100 K": 0.129, "150 K": 0.133, "200 K": 0.135, "250 K": 0.136, "300 K": 0.136, "400 K": 0.137, "500 K": 0.137, "600 K": 0.137}, "notes_on_the_results": {"cautions": ["In this cell, some interpolated modes away from Γ are imaginary, and are left out."]}}, "run_times": ["r²SCAN+rVV10 relaxation, perturbation theory and Allen–Feldman sums in our DFT code (100 atoms): 2,782 s on 16 vCPUs (AMD EPYC)."]}